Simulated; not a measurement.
{"formula": "Rb2N2Se", "space_group": "C2/c", "property": "relaxed structure and formation energy", "method": {"name": "r²SCAN+rVV10", "program": "dft"}, "notes": ["A learned potential took the relaxation's first steps, and DFT finished it. No distortion of lower symmetry was looked for, except any that an order of spins or orbitals brings, so the crystal may be unstable against one.", "The hull is built from a list of measured and predicted phases of these elements, in the same method. Most of those were relaxed by a learned potential and then loosely by DFT, which in a few left the potential's cell as it was.", "The formation energy is relative to bcc Rb, N₂ molecules and trigonal Se.", "Our list of phases has no other structure of this formula, so none was compared.", "The gap in r²SCAN+rVV10 is typically 20 to 30% too narrow, by our tests."], "values": {"formation_energy_eV_per_atom": -0.803, "energy_above_hull_meV_per_atom": 0, "cohesive_energy_eV_per_atom": 3.59, "band_gap_eV": 1.72, "gap_is_direct": false, "least_direct_gap_eV": 1.84, "density_g_per_cm3": 3.5, "volume_Å3_per_atom": 26.36, "magnetic_order": "none", "dimensions_of_bonding": 3, "is_polar": false, "nearest_neighbours_Å": {"N–N": 1.1, "Rb–N": 3.03, "Rb–Se": 3.49}, "neighbours": {"Rb": "4 N at 3.03 to 3.35 Å and 4 Se (2 at 3.49, 1 at 3.51 and 1 at 3.52 Å) [3 more N at 3.67 to 3.71 Å]", "N": "1 N at 1.10 Å and 4 Rb at 3.03 to 3.35 Å", "Se": "8 Rb (4 at 3.49, 2 at 3.51 and 2 at 3.52 Å)"}, "shortest_distances_of_other_pairs_Å": {"Rb–Rb": 3.97}, "lowest_mixture_of_other_formulas": [{"formula": "Rb2Se", "space_group": "Pnma", "share_of_atoms": 0.6, "formation_energy_eV_per_atom": -1.264, "structure_is_by_analogy": true}, {"formula": "N2", "space_group": "P4_2/mnm", "share_of_atoms": 0.4, "formation_energy_eV_per_atom": -0.047, "structure_is_from": "the Materials Project"}], "energy_above_that_mixture_meV_per_atom": -26}, "structure": {"cell": {"a": 9.861, "b": 5.774, "c": 9.857, "beta": 110.06}, "sites": [["Rb", "8f", 0.1238, 0.2412, 0.1264], ["N", "8f", 0.2309, 0.3285, 0.52], ["Se", "4e", 0, 0.7425, 0.25]], "relaxed_in": "r²SCAN+rVV10", "before_relaxation": {"source": "a calculated one from the Alexandria database", "space_group": "C2/c", "cell": {"a": 10.141, "b": 5.903, "c": 10.135, "beta": 109.84}, "sites": [["Rb", "8f", 0.1246, 0.2456, 0.1255], ["N", "8f", 0.2306, 0.3279, 0.5197], ["Se", "4e", 0, 0.7464, 0.25]]}}, "notes_on_the_results": {"notes": ["The Rb₂Se in the mixture lies 3 meV per atom below a measured form, which is in space group Fm-3m (COD 1535077).", "No moments survive from a start with parallel spins.", "The band gap is indirect, from the zone-boundary point k = (1, 0, 0) to Γ. The least direct gap lies at the zone-boundary point k = (1, 0, 0). Here k is in the reciprocal axes of the conventional cell."], "on_the_method": {"known_error": "On compounds with a large volume per atom in our tests, it missed measured formation enthalpies by 0.06 eV per atom and volumes by 1.7% on average. Its competing phases and elements may have used any of our builds. Put on one zero, their energies agreed within 0.13 meV per atom in nine of ten, but about one magnetic run in fifty ended in another state."}}, "run_times": {"relaxation_and_ground_state": ["The learned potential PET-MAD, first guess at the structure, which DFT may not use (10 atoms): 11 s on 4 vCPUs (AMD EPYC).", "r²SCAN+rVV10 single point (10 atoms, 32 k-points, spin-polarised): 24 s on 4 vCPUs (Intel Xeon).", "r²SCAN+rVV10 single point (10 atoms, 160 k-points): 7 s on 16 vCPUs (Intel Xeon).", "r²SCAN+rVV10 relaxation (10 atoms, 32 k-points, 5 steps): 9 s on 16 vCPUs (Intel Xeon).", "r²SCAN+rVV10 single point with band energies (10 atoms, 32 k-points, bands at 90 k-points): 9 s on 16 vCPUs (Intel Xeon).", "r²SCAN+rVV10 single point with band energies, 2 runs (10 atoms, 32 k-points): 8 s (bands at 17 k-points) and 24 s (bands at 35 k-points) on 4 vCPUs.", "Together these used 11 vCPU-minutes."]}}